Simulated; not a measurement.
{"property": "hyperfine couplings of a paramagnetic defect, as ESR and ENDOR would see them", "host": "4H-SiC", "formula": "SiC", "defect": "O on a site of C next to an interstitial H", "symbol": "O_C–H_i", "charge": 0, "spin_S": "1/2", "lies_on": "the quasi-cubic site of C", "method": "Every coupling is calculated by DFT, and not measured, in the plane-wave PAW program VASP 6.6.1 (a patched build), with the tensors as in Szász, Hornos, Marsman and Gali (Phys. Rev. B 88, 075202). Each is under its method's name: the screened hybrid HSE06; DD-PBE0, an unscreened hybrid with a share of 1/ε∞ = 0.151 of exact exchange (with ε∞ from r²SCAN in our DFT code); the meta-GGA r²SCAN; or the GGA PBEsol. With less exact exchange a trapped carrier tends to spread further. The cell has 160 sites, on r²SCAN's lattice from our DFT code, with the Γ point alone, a cutoff of 400 eV and the PAW files C, H, O and Si_GW. The starting structure and the spin came from an earlier search over sites, shapes and spins, in r²SCAN and HSE06 in our DFT code. HSE06 relaxed it at that spin, aiming at forces under 0.05 eV/Å. Each method was then made self-consistent at that one structure and spin, from HSE06's orbitals. To show the one k-point's error, which is probably smaller in the hybrids, PBEsol was also run on a 2×2×2 Monkhorst–Pack mesh. The contact term includes VASP's perturbative term for the core's polarisation at C and O, which VASP finds with a GGA's potential in every method. It leaves out the frozen core's polarisation at Si. The calculation is scalar-relativistic, with no spin–orbit coupling, and so has no g shift and no orbital term. It has no vibrations either. Nuclear spins, moments and abundances are from EasySpin's table, after Stone (IAEA INDC(NDS)-0658 and 0650).", "lab_check": "For nuclei other than transition-metal guests' own, the method passed its check against 73 measured couplings of 45 centres: HSE06's median error in a coupling's size was 7%, with 65 within 30%. DD-PBE0's was 7%, r²SCAN's 10% and PBEsol's 19%. HSE06's median error in 16 measured quadrupole couplings' sizes was 8%, and 58 of 71 centres had the point group of their source's model. Signs weren't checked, and many of the measured values were read from abstracts or from others' tables. Another 8 measured centres have no finished calculation.", "known_error": "In tests in HSE06 on a few centres, the largest coupling of the atom with the most spin changed by up to 7% in a cell twice as large (5 centres, in SiC, AlN, Si₃N₄ and HfO₂), by up to 3% with a higher cutoff and finer grids (9 centres), and by under 1% when relaxed further (10). In the first two of those tests, weaker couplings changed by up to 11% and 6%. All of those were at the Γ point. For five more centres in smaller cells of InGaZnO₄, In₂O₃ and ZnO, three of them at a mean-value point, the higher cutoff and finer grids changed none by over 4%. In narrower gaps the spin reaches further, and the errors are larger: for Se⁺ in Si, in PBEsol, 512 sites on a mesh changed the nearest Si's coupling by about 20%, and a weaker one by over a factor of two. Each PAW file was tested on a few small radicals or free ions, against all-electron X2C in PySCF in the same functional, with the coupling's operator by our own code. Each isotope below has VASP's error in a for the worst test with s-like spin, and for the worst with pure p or d spin, whose a comes from polarisation alone, where there was such a test. Those errors are percentages of the all-electron HSE06 value, and a positive one lies on the side away from zero. With p or d spin, much of r²SCAN's and PBEsol's difference from HSE06 in a is this error in the core's treatment, so b and the atoms' spins compare the functionals more fairly. The field gradients weren't tested in that way. Quadrupole couplings of B, Zn, Ga, Ge and In may be somewhat off. Searching 61 defects again, with three times the random moves, found a lower state at 7 of their 183 stable charges (4%).", "definitions": "Couplings are for H = S·A·I, with the state's whole spin S, and include the sign of the isotope's magnetic moment. The isotropic part a is the contact term. The axial part b is half of the dipolar principal value of largest size, so an axial tensor has a + 2b along its axis and a − b across it. At g = 2, 28.0 MHz splits a line by 1 mT. Vzz is the electric field gradient's principal value of largest size, and η is |Vxx − Vyy|/|Vzz|. In the methods other than HSE06, b and Vzz are from the principal values whose axes lie nearest to HSE06's. An atom's spin is the net spin, in electrons, of all the space that is nearer to it than to any other atom, so a vacancy's is shared among its neighbours. The parts by angular momentum are those within its PAW sphere, which misses much of a diffuse orbital and can take in some of a neighbour's. Places are in Å from the defect's middle. They and the axes are in the Cartesian frame of the primitive cell below. A small v is a vacancy.", "notes": ["In the search this charge was never the lowest, at any Fermi level in the gap, so it would be seen only out of equilibrium, as after light or irradiation."], "structure_in_HSE06": {"in_words": "One O lies 0.76 Å from a 4-fold site of C, with 2 Si at 1.64 to 1.65 Å and 1 H at 1.94 Å. One H lies between the sites, with 2 Si at 1.55 to 1.74 Å. Those two atoms are 1.94 Å apart.", "atoms_as_element_x_y_z_spin": ["O 0.70 -0.38 -0.55 0.06", "H -0.70 0.38 0.55 0.09", "Si -1.55 -0.92 0.63 0.11", "Si 1.85 -1.00 0.43 0.01", "Si 0.29 -0.10 -2.13 0.01", "Si 0.13 1.91 0.59 0.30", "C -3.01 -0.03 -0.11 0.01", "C -1.41 -0.96 2.49 0.01", "C -1.41 2.67 -0.11 0.02", "C 0.17 1.77 2.46 0.01", "Si -2.93 1.75 0.52 0.00", "Si 0.15 -0.03 3.01 0.01"]}, "spin_on_all_atoms_by_element": {"HSE06": {"C": 0.19, "H": 0.09, "O": 0.06, "Si": 0.66}, "DD-PBE0": {"C": 0.2, "H": 0.09, "O": 0.06, "Si": 0.66}, "r²SCAN": {"C": 0.18, "H": 0.08, "O": 0.06, "Si": 0.68}, "PBEsol": {"C": 0.23, "H": 0.07, "O": 0.05, "Si": 0.65}, "PBEsol on the mesh": {"C": 0.24, "H": 0.07, "O": 0.05, "Si": 0.64}}, "isotopes": {"¹H": {"I": "1/2", "γ/2π_MHz/T": 42.577, "natural_abundance_percent": 99.9885, "tests_on_radicals": {"with s-like spin": {"all_electron_a_in_HSE06_MHz": 1440, "VASP's_error_percent": {"HSE06": 0, "r²SCAN": 1, "PBEsol": 0}}}}, "¹⁷O": {"I": "5/2", "γ/2π_MHz/T": -5.774, "Q_barn": -0.0256, "natural_abundance_percent": 0.038, "tests_on_radicals": {"with s-like spin": {"all_electron_a_in_HSE06_MHz": -275, "VASP's_error_percent": {"HSE06": 3, "r²SCAN": 15, "PBEsol": 6}}, "with pure p spin": {"all_electron_a_in_HSE06_MHz": -58.8, "VASP's_error_percent": {"HSE06": 5, "r²SCAN": 69, "PBEsol": 19}}, "VASP's_error_in_b_in_HSE06_percent": 2}}, "²⁹Si": {"I": "1/2", "γ/2π_MHz/T": -8.465, "natural_abundance_percent": 4.6832, "tests_on_radicals": {"with s-like spin": {"all_electron_a_in_HSE06_MHz": -416, "VASP's_error_percent": {"HSE06": 1, "r²SCAN": -5, "PBEsol": 2}}, "with pure p spin": {"all_electron_a_in_HSE06_MHz": -145, "VASP's_error_percent": {"HSE06": 3, "r²SCAN": -15, "PBEsol": 8}}, "VASP's_error_in_b_in_HSE06_percent": -1}}, "¹³C": {"I": "1/2", "γ/2π_MHz/T": 10.708, "natural_abundance_percent": 1.07, "tests_on_radicals": {"with s-like spin": {"all_electron_a_in_HSE06_MHz": 288, "VASP's_error_percent": {"HSE06": 1, "r²SCAN": 9, "PBEsol": 5}}, "with pure p spin": {"all_electron_a_in_HSE06_MHz": 83.2, "VASP's_error_percent": {"HSE06": 5, "r²SCAN": 40, "PBEsol": 19}}, "VASP's_error_in_b_in_HSE06_percent": 3}}}, "about_the_shells": "No symmetry was imposed on the runs. The approximate point group has those of the crystal's operations that keep the nearby atoms within 0.07 Å (0.2 Å in a flexible network, if its bonds match), and the main spins and their couplings within 15%, in HSE06 or on a mesh if one was run. Spins and tensors are averaged over it, since the supercell and its k-point often have less symmetry than the defect. Where they split like nuclei by more than that, the group found is too low. A shell is the nuclei of one element that lie about as far from the defect's middle and whose principal values match within about 5% of the largest, by symmetry or by chance. Its values are their mean, and its place, neighbours and axis are those of one of them. Only the defect's own atoms, those with the most spin and the most strongly coupled are given, and none that lies nearly as close to the defect's image in the next cell. The values are for one frozen structure, whose spin can be gathered on fewer atoms than ESR finds. A real centre that hops or tunnels between like distortions shows their average, and one on another of the host's sites may differ.", "approximate_point_group": "C1", "shells": [{"nucleus": "¹H", "count": 1, "role": "the defect's own", "place_Å": "-0.70 0.38 0.55", "from_the_nearest_atom_with_the_most_spin_Å": 1.74, "neighbours": "2 Si at 1.55 to 1.74 Å", "spin_on_each_atom": {"HSE06": 0.088, "DD-PBE0": 0.085, "r²SCAN": 0.083, "PBEsol": 0.075, "PBEsol on the mesh": 0.07}, "spin_in_its_sphere_in_HSE06": {"s": -0.014, "p": 0.009}, "isotropic_a_MHz": {"HSE06": -58.8, "DD-PBE0": -49.6, "r²SCAN": -66.8, "PBEsol": -23.9, "PBEsol on the mesh": -16.5}, "axial_b_MHz": {"HSE06": 18.2, "DD-PBE0": 17.0, "r²SCAN": 18.4, "PBEsol": 13.4, "PBEsol on the mesh": 12.1}, "principal_values_in_HSE06_MHz": [-77.6, -76.5, -22.4], "axis_of_b_in_HSE06": "0.54 0.84 -0.06"}, {"nucleus": "¹⁷O", "count": 1, "role": "the defect's own", "place_Å": "0.70 -0.38 -0.55", "from_the_nearest_atom_with_the_most_spin_Å": 2.61, "neighbours": "2 Si at 1.64 to 1.65 Å", "spin_on_each_atom": {"HSE06": 0.06, "DD-PBE0": 0.057, "r²SCAN": 0.059, "PBEsol": 0.049, "PBEsol on the mesh": 0.052}, "spin_in_its_sphere_in_HSE06": {"s": 0.003, "p": 0.034}, "isotropic_a_MHz": {"r²SCAN": -26.5, "PBEsol": -13.2, "PBEsol on the mesh": -19.6}, "core's_part_of_a_in_HSE06_MHz": 6.03, "axial_b_MHz": {"HSE06": -7.52, "DD-PBE0": -7.18, "r²SCAN": -7.35, "PBEsol": -5.98, "PBEsol on the mesh": -6.61}, "principal_values_in_HSE06_MHz": [-36.9, -14.9, -13.7], "axis_of_b_in_HSE06": "0.38 0.92 0.12", "quadrupole_coupling_eQVzz/h_MHz": {"HSE06": -5.86, "DD-PBE0": -5.74, "r²SCAN": -5.76, "PBEsol": -5.31, "PBEsol on the mesh": -5.34}, "η_in_HSE06": 0.2}, {"nucleus": "²⁹Si", "count": 1, "role": "the one with the most spin in HSE06", "place_Å": "0.13 1.91 0.59", "neighbours": "1 H at 1.74 Å and 3 C at 1.86 to 1.89 Å", "spin_on_each_atom": {"HSE06": 0.304, "DD-PBE0": 0.286, "r²SCAN": 0.303, "PBEsol": 0.232, "PBEsol on the mesh": 0.233}, "spin_in_its_sphere_in_HSE06": {"s": 0.049, "p": 0.149, "d": -0.001}, "isotropic_a_MHz": {"HSE06": -438, "DD-PBE0": -402, "r²SCAN": -461, "PBEsol": -318, "PBEsol on the mesh": -291}, "axial_b_MHz": {"HSE06": -48.7, "DD-PBE0": -45.9, "r²SCAN": -48.0, "PBEsol": -37.2, "PBEsol on the mesh": -36.9}, "principal_values_in_HSE06_MHz": [-535, -391, -388], "axis_of_b_in_HSE06": "-0.03 0.92 0.38"}, {"nucleus": "²⁹Si", "count": 1, "place_Å": "-1.55 -0.92 0.63", "from_the_nearest_atom_with_the_most_spin_Å": 3.29, "neighbours": "1 H at 1.55 Å and 3 C at 1.86 to 1.90 Å", "spin_on_each_atom": {"HSE06": 0.114, "DD-PBE0": 0.111, "r²SCAN": 0.119, "PBEsol": 0.096, "PBEsol on the mesh": 0.075}, "spin_in_its_sphere_in_HSE06": {"s": 0.027, "p": 0.07, "d": -0.001}, "isotropic_a_MHz": {"HSE06": -242, "DD-PBE0": -230, "r²SCAN": -259, "PBEsol": -193, "PBEsol on the mesh": -157}, "axial_b_MHz": {"HSE06": -23.1, "DD-PBE0": -22.2, "r²SCAN": -23.5, "PBEsol": -18.8, "PBEsol on the mesh": -15.3}, "principal_values_in_HSE06_MHz": [-289, -219, -219], "axis_of_b_in_HSE06": "0.79 0.51 -0.34"}, {"nucleus": "²⁹Si", "count": 1, "caution": "Some of these results are doubtful; see the notes after them.", "place_Å": "-1.35 2.61 -1.99", "from_the_nearest_atom_with_the_most_spin_Å": 3.05, "neighbours": "4 C at 1.88 to 1.89 Å", "spin_on_each_atom": {"HSE06": 0.011, "DD-PBE0": 0.012, "r²SCAN": 0.011, "PBEsol": 0.013, "PBEsol on the mesh": 0.012}, "spin_in_its_sphere_in_HSE06": {"s": 0.003, "p": 0.002, "d": 0.001}, "isotropic_a_MHz": {"HSE06": -31.0, "DD-PBE0": -32.9, "r²SCAN": -33.6, "PBEsol": -38.9, "PBEsol on the mesh": -16.0}, "axial_b_MHz": {"HSE06": -0.69, "DD-PBE0": -0.68, "r²SCAN": -0.72, "PBEsol": -0.6, "PBEsol on the mesh": -0.73}, "principal_values_in_HSE06_MHz": [-32.4, -30.6, -30.1], "axis_of_b_in_HSE06": "0.59 0.59 -0.55", "notes_on_the_results": {"caution": ["Between the one k-point and the mesh, PBEsol differs by over a third in this shell's largest hyperfine coupling, so every method is rough there."]}}, {"nucleus": "²⁹Si", "count": 1, "place_Å": "-1.37 4.42 0.52", "from_the_nearest_atom_with_the_most_spin_Å": 2.93, "neighbours": "4 C at 1.86 to 1.89 Å", "spin_on_each_atom": {"HSE06": 0.029, "DD-PBE0": 0.029, "r²SCAN": 0.027, "PBEsol": 0.029, "PBEsol on the mesh": 0.026}, "spin_in_its_sphere_in_HSE06": {"s": 0.002, "p": 0.005, "d": 0.005}, "isotropic_a_MHz": {"DD-PBE0": -20.6, "r²SCAN": -23.0, "PBEsol": -17.3, "PBEsol on the mesh": -15.9}, "axial_b_MHz": {"HSE06": -2.1, "DD-PBE0": -2.11, "r²SCAN": -2.28, "PBEsol": -2.06, "PBEsol on the mesh": -1.21}, "principal_values_in_HSE06_MHz": [-26.0, -20.0, -19.5], "axis_of_b_in_HSE06": "0.65 0.69 0.32"}, {"nucleus": "²⁹Si", "count": 1, "caution": "Some of these results are doubtful; see the notes after them.", "place_Å": "1.71 4.40 0.51", "from_the_nearest_atom_with_the_most_spin_Å": 2.96, "neighbours": "4 C at 1.88 to 1.89 Å", "spin_on_each_atom": {"HSE06": 0.032, "DD-PBE0": 0.033, "r²SCAN": 0.03, "PBEsol": 0.032, "PBEsol on the mesh": 0.035}, "spin_in_its_sphere_in_HSE06": {"s": 0.002, "p": 0.004, "d": 0.007}, "isotropic_a_MHz": {"HSE06": -19.8, "DD-PBE0": -17.8, "r²SCAN": -20.2, "PBEsol": -12.7, "PBEsol on the mesh": -24.8}, "axial_b_MHz": {"HSE06": -2.07, "DD-PBE0": -2.02, "r²SCAN": -2.25, "PBEsol": -1.81, "PBEsol on the mesh": -1.76}, "principal_values_in_HSE06_MHz": [-23.9, -18.2, -17.2], "axis_of_b_in_HSE06": "-0.67 0.69 0.27", "notes_on_the_results": {"caution": ["Between the one k-point and the mesh, PBEsol differs by over a third in this shell's largest hyperfine coupling, so every method is rough there."]}}, {"nucleus": "¹³C", "count": 1, "caution": "Some of these results are doubtful; see the notes after them.", "place_Å": "3.24 5.31 -0.12", "from_the_nearest_atom_with_the_most_spin_Å": 4.66, "neighbours": "4 Si at 1.88 to 1.89 Å", "spin_on_each_atom": {"HSE06": 0.015, "DD-PBE0": 0.015, "r²SCAN": 0.015, "PBEsol": 0.015, "PBEsol on the mesh": 0.017}, "spin_in_its_sphere_in_HSE06": {"s": 0.002, "p": 0.006}, "isotropic_a_MHz": {"HSE06": 16.0, "DD-PBE0": 16.3, "r²SCAN": 16.9, "PBEsol": 17.6, "PBEsol on the mesh": 37.0}, "core's_part_of_a_in_HSE06_MHz": -0.97, "axial_b_MHz": {"HSE06": 1.39, "DD-PBE0": 1.36, "r²SCAN": 1.34, "PBEsol": 1.2, "PBEsol on the mesh": 0.96}, "principal_values_in_HSE06_MHz": [18.8, 14.7, 14.6], "axis_of_b_in_HSE06": "0.83 0.48 -0.29", "notes_on_the_results": {"caution": ["Between the one k-point and the mesh, PBEsol differs by over a third in this shell's largest hyperfine coupling, so every method is rough there."]}}], "agreement_between_methods": {"about": "Each is against HSE06. The overlap is 1 − Σ|s − s′|/Σ(|s| + |s′|) over all atoms, and is 1 where their spins are the same. The counts and the mean are over the shells above that have a principal value of 5 MHz or more in HSE06, and the mean is of the changes' sizes, in the principal value whose axis lies nearest to that of HSE06's largest.", "DD-PBE0": {"overlap_of_the_atoms'_spins": 0.97, "shells_with_the_same_sign_of_a": "8 of 8", "same_strongest_shell": true, "mean_change_in_the_largest_principal_value_percent": 7}, "r²SCAN": {"overlap_of_the_atoms'_spins": 0.97, "shells_with_the_same_sign_of_a": "8 of 8", "same_strongest_shell": true, "mean_change_in_the_largest_principal_value_percent": 7}, "PBEsol": {"overlap_of_the_atoms'_spins": 0.88, "shells_with_the_same_sign_of_a": "8 of 8", "same_strongest_shell": true, "mean_change_in_the_largest_principal_value_percent": 26}}, "host_crystal": {"space_group": "P6_3mc", "primitive_cell_Å": ["3.0779 0.0000 0.0000", "-1.5390 2.6655 0.0000", "0.0000 0.0000 10.0772"], "supercell_matrix": [[0, 4, 0], [2, -1, -1], [-5, -2, 0]], "nearest_image_Å": 12.3}, "run_times": ["a rough start in PBEsol or PBEsol+U, an HSE06 relaxation, and the couplings in HSE06 and then in the three other methods, and in PBEsol on a mesh, in VASP (161 atoms): 5,328 s on 16 vCPUs (AMD EPYC)."]}